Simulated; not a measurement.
{"formula": "K4NpTa3O12", "space_group": "Im-3m", "property": "magnetic ground state among collinear orders", "method": {"name": "r²SCAN", "program": "dft", "known_error": "On compounds of Ce, Yb and the actinides in our tests, it told rightly whether a magnet has a net moment or is an antiferromagnet in 29 of 41, and gave moments to 30 of 43 that have no magnetic order."}, "notes": ["The moments are spins alone, and a site's is that within a sphere whose radius is about 0.4 of its atom's shortest bond.", "The values with spin–orbit coupling rest on a further run, with no atom moved and the spins started along c. All the others leave it out. A small change in an actinide's spin doesn't show that the coupling matters little.", "A partly filled 5f shell has several states in r²SCAN, and a calculation can end in one that is up to 0.1 eV per atom above the lowest, with another gap and another ranking of the magnetic orders.", "The moments on neptunium are the spins alone, without the orbital moment, which opposes the spin and is usually as large or larger. The real moments on neptunium, and their order, may be quite different, or they may vanish.", "r²SCAN puts the filled 5f levels of neptunium too high and the empty ones too low, so the real gap may be much wider than r²SCAN's, as it was by 1.5 to 2 eV in our tests of three dioxides.", "With spin–orbit coupling a gap in r²SCAN is usually too narrow, so it needn't be nearer the real one than the gap without."], "caution": "Some of these results are doubtful; see the notes after them.", "structure": {"cell": {"a": 8.129}, "sites": [["K", "8c", 0.25, 0.25, 0.25], ["Np", "2a", 0, 0, 0], ["Ta", "6b", 0, 0.5, 0.5], ["O", "12d", 0.25, 0, 0.5], ["O", "12e", 0.2596, 0, 0]], "relaxed_in": "r²SCAN", "starting_structure": "a calculated one from the Alexandria database"}, "values": {"magnetic_order": "ferromagnetic", "kind_of_order_is_decided_in_this_method": false, "net_moment_μB_per_formula_unit": 2.0, "magnetisation_T": 0.087, "site_moments_μB": {"Np": 1.76}, "with_spin_orbit": {"sizes_of_spin_moments_μB": {"Np": 1.64}, "net_spin_moment_μB_per_formula_unit": 1.88}, "without_it_on_the_same_k_points": {"sizes_of_spin_moments_μB": {"Np": 1.76}, "net_spin_moment_μB_per_formula_unit": 2.0}, "list_of_orders_from_another_structure_or_filling": [{"order": "spins opposed in half of the Np–Np pairs at 7.04 Å", "energy_meV_per_magnetic_atom": -0.4}, {"order": "parallel spins", "energy_meV_per_magnetic_atom": 0}, {"order": "spins opposed in all of the Np–Np pairs at 7.04 Å", "energy_meV_per_magnetic_atom": 0.9}]}, "ground_state": {"method": "r²SCAN", "program": "dft", "energy_above_hull_meV_per_atom": 36}, "notes_on_the_results": {"notes": ["By their coarse meshes of k-points, the list's energies can be several meV off.", "The runs in the list of orders had another structure, spin state or filling of the orbitals than the ground state, so their energies don't measure the coupling of its spins.", "The magnetic order is undecided, since the runs disagree on how the lowest states rank. One of them has opposed spins and no net moment, and the values are for another. The spins lie 7.0 Å or more apart and hardly couple, so they would be paramagnetic at all but the lowest temperatures.", "No state is clearly lower than this one, of those found from 25 collinear starts. The list's distances and energies, per Np, are from rougher runs with fewer k-points, on one structure close to the final one. With the two compared states relaxed and with the full k-points, the best other state lies 1.1 meV per Np lower. That is so slight that parallel spins are shown by convention. In the rougher runs, an opposed order at −0.4 meV per Np has a gap in r²SCAN that is 0.05 eV wider than parallel spins'.", "Parallel spins gain 395 meV per Np on leaving the crystal's symmetry, under which the electrons share a degenerate level's orbitals equally. That comes from filling some of those orbitals rather than others, together with the distortion, and mostly from the filling if the atoms hardly move.", "Spin–orbit coupling, which the search of orders leaves out, splits an f shell's levels by itself, so the real crystal may gain nothing by distorting.", "A distortion to a lower symmetry strains the crystal by up to 0.3% and shifts atoms by up to 0.01 Å, which is averaged out in the structure that is given."]}}